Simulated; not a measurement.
{"formula": "BiInSe2", "space_group": "R-3m", "property": "plasma frequency and Fermi velocity", "method": {"name": "r²SCAN+rVV10", "program": "The DFT code and BoltzTraP2 26.3.1", "known_error": "In our tests on 28 metals, its plasma frequencies missed the measured ones by 13% in the median and were mostly too high, most of all in the magnets Fe and FeSn, at 1.7 and 2.6 times the measured."}, "notes": ["BoltzTraP2 interpolated the bands from 11473 irreducible k-points. The sums over the Fermi surface are at 300 K, without spin–orbit coupling. The plasma frequency is Drude's, unscreened. All electrons are taken to have one mean free path λ, which isn't calculated. Correlations that make electrons heavier are left out.", "The remaining notes are on the crystal's structure and ground state.", "The ground state's two gaps alone don't show whether spin–orbit coupling has inverted the bands."], "caution": "Some of these results are doubtful; see the notes after them.", "structure": {"cell": {"a": 4.256, "c": 21.459}, "sites": [["Bi", "3a", 0, 0, 0], ["In", "3b", 0, 0, 0.5], ["Se", "6c", 0, 0, 0.2549]], "relaxed_in": "r²SCAN+rVV10", "starting_structure": "a calculated one from the Alexandria database"}, "values": {"plasma_frequency_eV": 0.87, "rms_fermi_velocity_1e5_m_per_s": 5.72, "resistivity_times_mean_free_path_1e-16_ohm_m2": 388, "lowest_plasma_frequency_eV": 0.78, "highest_plasma_frequency_eV": 0.91, "resistivity_times_mean_free_path_along_best_axis_1e-16_ohm_m2": 363, "resistivity_times_mean_free_path_along_worst_axis_1e-16_ohm_m2": 450}, "ground_state": {"method": "r²SCAN+rVV10", "program": "dft", "energy_above_hull_meV_per_atom": 90, "magnetic_order": "none"}, "notes_on_the_results": {"notes": ["The plasma frequency is 0.91 eV in the ab plane and 0.78 along c, with a root mean square of 0.87. On their own k-mesh, these sums have 0.025 states per eV and atom at the Fermi level.", "The resistivity times λ is 363 × 10⁻¹⁶ Ω m² in the ab plane and 450 along c, with a harmonic mean of 388.", "In this method it has few carriers, whose number rests on a slight overlap of the bands, so these figures are only rough.", "The remaining notes are on the crystal's structure and ground state.", "The ground state's bands, in r²SCAN+rVV10, touch or overlap only slightly, and that functional can close a real gap."]}, "run_times": {"this_property": ["r²SCAN+rVV10 single point with band energies, 7 runs (4 atoms, 242 k-points): from 9 s (bands at 98 k-points) to 25 s (bands at 320 k-points) on 4 vCPUs (AMD EPYC), summing to 1.9 min.", "r²SCAN+rVV10 single point with band energies, 8 runs (4 atoms, 242 k-points): from 8 s (bands at 512 k-points) to 23 s (bands at 2,868 k-points) on 16 vCPUs (AMD EPYC), summing to 2.3 min.", "BoltzTraP2, band interpolation and Boltzmann transport, 4 runs (4 atoms, 2 bands): from 4 s (98 irreducible k-points) to 10 s (1,404 irreducible k-points) on 4 vCPUs (Intel Xeon), summing to 23 s.", "BoltzTraP2, band interpolation and Boltzmann transport, 2 runs (4 atoms, 2 bands): 54 s (3,818 irreducible k-points) and 8.4 min (11,473 irreducible k-points) on 32 vCPUs.", "Together these used 5.8 vCPU-hours."]}}